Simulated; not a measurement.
{"series": "recombinative desorption, as the reaction changes (crystal: Si; face: (001)-2×1; cover of the other sites: H; site: two neighbouring top atoms that aren't dimerised, of which only the first reacts; strain: strained by −1.5% in its plane)", "what_changes": "the reaction", "about": "These values are gathered from the members' own records, and the series may have further members that aren't given here. A pair of members is compared in the methods that have both. The methods disagree on it if two put it in opposite orders, each by more than any stated margin, and it's otherwise too close to tell if one is within that margin. Signs are counted likewise. A percentage is null where the mean size is within the margin. Agreement between methods doesn't show that they're right.", "quantities": [{"quantity": "the barrier from the lowest earlier minimum on the surface to the saddle, in eV", "methods_and_checks": ["Plane-wave PAW DFT on slabs in the DFT code, with no zero-point terms. A learned potential proposed the structures, r²SCAN+rVV10 converged them, and any other method is a single point on those. This sort of step missed our check against measurements. Against 6 measured barriers to the desorption of H₂ from Si, Ge and diamond, and of HCl and HBr from Ge, with zero-point terms added and the lowest of our mechanisms for each, r²SCAN+rVV10 was off by 0.33 eV on average (15% of their mean size), and too high in 4. On the same structures the error was 0.34 eV (15%) in HSE06-D3(BJ), 0.43 eV (19%) in rev-vdW-DF2, 0.49 eV (21%) in RPBE. Of 8 differences over 0.3 eV between those cases, r²SCAN+rVV10 had the right sign in 8, and was off by 0.63 eV (39%) on average. Most of the references rest on desorption peaks with an assumed prefactor, and are uncertain by about 15%. The largest misses, on diamond, are each for one mechanism. RPBE has no dispersion term, so can put a state that dispersion binds, as it does a large adsorbed molecule, far too high. The methods' agreement is therefore also counted without it. A value “on a cluster” is a hybrid's on the slab, corrected to the named method on a cluster that is cut from it, and so isn't independent of that hybrid's."], "members": [{"member": "Cl* + H* → HCl(g), with both atoms from the first of two neighbouring top atoms that aren't dimerised (SiH–Cl and SiH–H)", "r²SCAN+rVV10": 2.64, "CCSD(T) on a cluster": 2.93, "HSE06-D3(BJ)": 2.65, "rev-vdW-DF2": 2.38, "RPBE": 2.27, "ωB97M-V": 2.93}, {"member": "H* + H* → H₂(g), with both atoms from the first of two neighbouring top atoms that aren't dimerised (SiH–H and SiH–H)", "note": "Its own record lists a doubt.", "r²SCAN+rVV10": 1.94, "CCSD(T) on a cluster": 2.08, "HSE06-D3(BJ)": 1.83, "rev-vdW-DF2": 1.76, "RPBE": 1.79, "ωB97M-V": 1.99}], "agreement": {"margin": 0.03, "all methods but CCSD(T) on a cluster and RPBE": {"on_each_member's_sign": {"agree": 2, "disagree": 0}, "on_each_pair's_order": {"agree": 1, "disagree": 0}}, "all methods": {"on_each_member's_sign": {"agree": 2, "disagree": 0}, "on_each_pair's_order": {"agree": 1, "disagree": 0}}, "HSE06-D3(BJ) against r²SCAN+rVV10": {"on_each_member's_sign": {"agree": 2, "disagree": 0}, "on_each_pair's_order": {"agree": 1, "disagree": 0}, "mean_difference": -0.05, "mean_absolute_difference_as_percent_of_the_mean_size": 2.6, "mean_absolute_difference_in_changes_between_members_as_percent_of_their_mean_size": 17.1}, "rev-vdW-DF2 against r²SCAN+rVV10": {"on_each_member's_sign": {"agree": 2, "disagree": 0}, "on_each_pair's_order": {"agree": 1, "disagree": 0}, "mean_difference": -0.22, "mean_absolute_difference_as_percent_of_the_mean_size": 9.6, "mean_absolute_difference_in_changes_between_members_as_percent_of_their_mean_size": 11.4}, "ωB97M-V against r²SCAN+rVV10": {"on_each_member's_sign": {"agree": 2, "disagree": 0}, "on_each_pair's_order": {"agree": 1, "disagree": 0}, "mean_difference": 0.17, "mean_absolute_difference_as_percent_of_the_mean_size": 7.4, "mean_absolute_difference_in_changes_between_members_as_percent_of_their_mean_size": 34.3}, "CCSD(T) on a cluster against r²SCAN+rVV10": {"on_each_member's_sign": {"agree": 2, "disagree": 0}, "on_each_pair's_order": {"agree": 1, "disagree": 0}, "mean_difference": 0.215, "mean_absolute_difference_as_percent_of_the_mean_size": 9.4, "mean_absolute_difference_in_changes_between_members_as_percent_of_their_mean_size": 21.4}, "RPBE against r²SCAN+rVV10": {"on_each_member's_sign": {"agree": 2, "disagree": 0}, "on_each_pair's_order": {"agree": 1, "disagree": 0}, "mean_difference": -0.26, "mean_absolute_difference_as_percent_of_the_mean_size": 11.4, "mean_absolute_difference_in_changes_between_members_as_percent_of_their_mean_size": 31.4}}}, {"quantity": "the largest rise on the whole way from the reactants to the products, any desorption included, in eV", "methods_and_checks": ["Plane-wave PAW DFT on slabs in the DFT code, with no zero-point terms. A learned potential proposed the structures, r²SCAN+rVV10 converged them, and any other method is a single point on those. This sort of step missed our check against measurements. Against 6 measured barriers to the desorption of H₂ from Si, Ge and diamond, and of HCl and HBr from Ge, with zero-point terms added and the lowest of our mechanisms for each, r²SCAN+rVV10 was off by 0.33 eV on average (15% of their mean size), and too high in 4. On the same structures the error was 0.34 eV (15%) in HSE06-D3(BJ), 0.43 eV (19%) in rev-vdW-DF2, 0.49 eV (21%) in RPBE. Of 8 differences over 0.3 eV between those cases, r²SCAN+rVV10 had the right sign in 8, and was off by 0.63 eV (39%) on average. Most of the references rest on desorption peaks with an assumed prefactor, and are uncertain by about 15%. The largest misses, on diamond, are each for one mechanism. RPBE has no dispersion term, so can put a state that dispersion binds, as it does a large adsorbed molecule, far too high. The methods' agreement is therefore also counted without it. A value “on a cluster” is a hybrid's on the slab, corrected to the named method on a cluster that is cut from it, and so isn't independent of that hybrid's."], "members": [{"member": "Cl* + H* → HCl(g), with both atoms from the first of two neighbouring top atoms that aren't dimerised (SiH–Cl and SiH–H)", "r²SCAN+rVV10": 2.64, "CCSD(T) on a cluster": 2.93, "HSE06-D3(BJ)": 2.65, "rev-vdW-DF2": 2.38, "RPBE": 2.27, "ωB97M-V": 2.93}, {"member": "H* + H* → H₂(g), with both atoms from the first of two neighbouring top atoms that aren't dimerised (SiH–H and SiH–H)", "note": "Its own record lists a doubt.", "r²SCAN+rVV10": 1.94, "CCSD(T) on a cluster": 2.12, "HSE06-D3(BJ)": 1.83, "rev-vdW-DF2": 1.76, "RPBE": 1.79, "ωB97M-V": 2.04}], "agreement": {"margin": 0.03, "all methods but CCSD(T) on a cluster and RPBE": {"on_each_member's_sign": {"agree": 2, "disagree": 0}, "on_each_pair's_order": {"agree": 1, "disagree": 0}}, "all methods": {"on_each_member's_sign": {"agree": 2, "disagree": 0}, "on_each_pair's_order": {"agree": 1, "disagree": 0}}, "HSE06-D3(BJ) against r²SCAN+rVV10": {"on_each_member's_sign": {"agree": 2, "disagree": 0}, "on_each_pair's_order": {"agree": 1, "disagree": 0}, "mean_difference": -0.05, "mean_absolute_difference_as_percent_of_the_mean_size": 2.6, "mean_absolute_difference_in_changes_between_members_as_percent_of_their_mean_size": 17.1}, "rev-vdW-DF2 against r²SCAN+rVV10": {"on_each_member's_sign": {"agree": 2, "disagree": 0}, "on_each_pair's_order": {"agree": 1, "disagree": 0}, "mean_difference": -0.22, "mean_absolute_difference_as_percent_of_the_mean_size": 9.6, "mean_absolute_difference_in_changes_between_members_as_percent_of_their_mean_size": 11.4}, "ωB97M-V against r²SCAN+rVV10": {"on_each_member's_sign": {"agree": 2, "disagree": 0}, "on_each_pair's_order": {"agree": 1, "disagree": 0}, "mean_difference": 0.195, "mean_absolute_difference_as_percent_of_the_mean_size": 8.5, "mean_absolute_difference_in_changes_between_members_as_percent_of_their_mean_size": 27.1}, "CCSD(T) on a cluster against r²SCAN+rVV10": {"on_each_member's_sign": {"agree": 2, "disagree": 0}, "on_each_pair's_order": {"agree": 1, "disagree": 0}, "mean_difference": 0.235, "mean_absolute_difference_as_percent_of_the_mean_size": 10.3, "mean_absolute_difference_in_changes_between_members_as_percent_of_their_mean_size": 15.7}, "RPBE against r²SCAN+rVV10": {"on_each_member's_sign": {"agree": 2, "disagree": 0}, "on_each_pair's_order": {"agree": 1, "disagree": 0}, "mean_difference": -0.26, "mean_absolute_difference_as_percent_of_the_mean_size": 11.4, "mean_absolute_difference_in_changes_between_members_as_percent_of_their_mean_size": 31.4}}}, {"quantity": "the reaction energy, in eV", "methods_and_checks": ["Plane-wave PAW DFT on slabs in the DFT code, with no zero-point terms. A learned potential proposed the structures, r²SCAN+rVV10 converged them, and any other method is a single point on those. This sort of step missed our check against measurements. Against 6 measured barriers to the desorption of H₂ from Si, Ge and diamond, and of HCl and HBr from Ge, with zero-point terms added and the lowest of our mechanisms for each, r²SCAN+rVV10 was off by 0.33 eV on average (15% of their mean size), and too high in 4. On the same structures the error was 0.34 eV (15%) in HSE06-D3(BJ), 0.43 eV (19%) in rev-vdW-DF2, 0.49 eV (21%) in RPBE. Of 8 differences over 0.3 eV between those cases, r²SCAN+rVV10 had the right sign in 8, and was off by 0.63 eV (39%) on average. Most of the references rest on desorption peaks with an assumed prefactor, and are uncertain by about 15%. The largest misses, on diamond, are each for one mechanism. RPBE has no dispersion term, so can put a state that dispersion binds, as it does a large adsorbed molecule, far too high. The methods' agreement is therefore also counted without it. A value “on a cluster” is a hybrid's on the slab, corrected to the named method on a cluster that is cut from it, and so isn't independent of that hybrid's."], "members": [{"member": "Cl* + H* → HCl(g), with both atoms from the first of two neighbouring top atoms that aren't dimerised (SiH–Cl and SiH–H)", "r²SCAN+rVV10": 2.42, "CCSD(T) on a cluster": 2.51, "HSE06-D3(BJ)": 2.4, "rev-vdW-DF2": 2.18, "RPBE": 1.78, "ωB97M-V": 2.52}, {"member": "H* + H* → H₂(g), with both atoms from the first of two neighbouring top atoms that aren't dimerised (SiH–H and SiH–H)", "note": "Its own record lists a doubt.", "r²SCAN+rVV10": 1.69, "CCSD(T) on a cluster": 1.86, "HSE06-D3(BJ)": 1.7, "rev-vdW-DF2": 1.46, "RPBE": 1.28, "ωB97M-V": 1.84}], "agreement": {"margin": 0.03, "all methods but CCSD(T) on a cluster and RPBE": {"on_each_member's_sign": {"agree": 2, "disagree": 0}, "on_each_pair's_order": {"agree": 1, "disagree": 0}}, "all methods": {"on_each_member's_sign": {"agree": 2, "disagree": 0}, "on_each_pair's_order": {"agree": 1, "disagree": 0}}, "HSE06-D3(BJ) against r²SCAN+rVV10": {"on_each_member's_sign": {"agree": 2, "disagree": 0}, "on_each_pair's_order": {"agree": 1, "disagree": 0}, "mean_difference": -0.005, "mean_absolute_difference_as_percent_of_the_mean_size": 0.7, "mean_absolute_difference_in_changes_between_members_as_percent_of_their_mean_size": 4.1}, "rev-vdW-DF2 against r²SCAN+rVV10": {"on_each_member's_sign": {"agree": 2, "disagree": 0}, "on_each_pair's_order": {"agree": 1, "disagree": 0}, "mean_difference": -0.235, "mean_absolute_difference_as_percent_of_the_mean_size": 11.4, "mean_absolute_difference_in_changes_between_members_as_percent_of_their_mean_size": 1.4}, "ωB97M-V against r²SCAN+rVV10": {"on_each_member's_sign": {"agree": 2, "disagree": 0}, "on_each_pair's_order": {"agree": 1, "disagree": 0}, "mean_difference": 0.125, "mean_absolute_difference_as_percent_of_the_mean_size": 6.1, "mean_absolute_difference_in_changes_between_members_as_percent_of_their_mean_size": 6.8}, "CCSD(T) on a cluster against r²SCAN+rVV10": {"on_each_member's_sign": {"agree": 2, "disagree": 0}, "on_each_pair's_order": {"agree": 1, "disagree": 0}, "mean_difference": 0.13, "mean_absolute_difference_as_percent_of_the_mean_size": 6.3, "mean_absolute_difference_in_changes_between_members_as_percent_of_their_mean_size": 11.0}, "RPBE against r²SCAN+rVV10": {"on_each_member's_sign": {"agree": 2, "disagree": 0}, "on_each_pair's_order": {"agree": 1, "disagree": 0}, "mean_difference": -0.525, "mean_absolute_difference_as_percent_of_the_mean_size": 25.5, "mean_absolute_difference_in_changes_between_members_as_percent_of_their_mean_size": 31.5}}}]}